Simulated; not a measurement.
{"formula": "MoCrFe4", "space_group": "F-43m", "property": "relaxed structure and formation energy", "method": {"name": "r²SCAN", "program": "dft", "known_error": "On magnetic metals in our tests, it missed measured formation enthalpies by 0.08 eV per atom and volumes by 2% on average. Its competing phases and elements may have used any of our builds. Put on one zero, their energies agreed within 0.13 meV per atom in nine of ten, but about one magnetic run in fifty ended in another state."}, "notes": ["A learned potential took the relaxation's first steps, and DFT finished it. No distortion of lower symmetry was looked for, except any that an order of spins or orbitals brings, so the crystal may be unstable against one.", "The hull is built from a list of measured and predicted phases of these elements, in the same method. Most of those were relaxed by a learned potential and then loosely by DFT, which in a few left the potential's cell as it was.", "In our tests the cohesive energies of 22 transition metals missed by 0.4 eV per atom on average, and a compound carries its elements' errors in proportion.", "The states at the Fermi level are averaged over about 0.1 eV.", "The formation energy is relative to bcc Mo, antiferromagnetic bcc Cr and ferromagnetic bcc Fe.", "Our list of phases has no other structure of this formula, so none was compared.", "r²SCAN puts the magnetic metals Cr, Fe and Co too low in energy beside many of their compounds, so one that has been made can seem unstable, most of all where that element is among its competing phases. In our tests, the formation energies of CoSb, Co₂P, Zr₂Co, HfCo₂, FeGe, FeSi and Cr₃Si lay about 0.1 to 0.2 eV per atom above measured ones, but those of Pt's alloys with Cr or Fe (CrPt₃, FePt, FePt₃ and Fe₃Pt) lay about as far below.", "r²SCAN can give a metal moments that are too large, or that the real one lacks, and can choose the wrong order."], "structure": {"cell": {"a": 6.748}, "sites": [["Mo", "4a", 0, 0, 0], ["Cr", "4c", 0.25, 0.25, 0.25], ["Fe", "16e", 0.6245, 0.6245, 0.6245]], "relaxed_in": "r²SCAN", "before_relaxation": {"source": "a calculated one from the Alexandria database", "space_group": "F-43m", "cell": {"a": 6.601}, "sites": [["Mo", "4a", 0, 0, 0], ["Cr", "4c", 0.25, 0.25, 0.25], ["Fe", "16e", 0.6245, 0.6245, 0.6245]]}}, "values": {"formation_energy_eV_per_atom": 0.203, "energy_above_hull_meV_per_atom": 203, "cohesive_energy_eV_per_atom": 4.43, "band_gap_eV": 0.0, "states_at_fermi_level_per_eV_per_atom": 0.56, "unenhanced_sommerfeld_coefficient_mJ_per_K2_per_mol_of_atoms": 1.32, "density_g_per_cm3": 8.03, "volume_Å3_per_atom": 12.81, "magnetic_order": "ferrimagnetic", "kind_of_order_is_decided_in_this_method": true, "net_moment_μB_per_formula_unit": 11.91, "dimensions_of_bonding": 3, "is_polar": false, "nearest_neighbours_Å": {"Fe–Fe": 2.38, "Cr–Fe": 2.8, "Mo–Fe": 2.8}, "neighbours": {"Mo": "12 Fe at 2.80 Å and 4 Cr at 2.92 Å", "Cr": "12 Fe at 2.80 Å and 4 Mo at 2.92 Å", "Fe": "6 Fe (3 at 2.38 and 3 at 2.40 Å), 3 Cr at 2.80 Å and 3 Mo at 2.80 Å [icosahedron]"}, "lowest_mixture_of_other_formulas": [{"formula": "Fe", "share_of_atoms": 0.667}, {"formula": "Cr", "share_of_atoms": 0.167}, {"formula": "Mo", "share_of_atoms": 0.167}], "energy_above_that_mixture_meV_per_atom": 203}, "run_times": {"relaxation_and_ground_state": ["The learned potential PET-OMat, first guess at the structure, which DFT may not use (6 atoms): 8 s on 4 vCPUs (Intel Xeon).", "r²SCAN single point, 2 runs (6 atoms, spin-polarised): 17 s (5×5×5 k-mesh) and 19 s (432 k-points, light settings) on 4 vCPUs (Intel Xeon).", "r²SCAN relaxation (6 atoms, 8×8×8 k-mesh, spin-polarised, 6 steps): 26 s on 4 vCPUs (Intel Xeon).", "r²SCAN relaxation, 2 runs (12 atoms, 256 k-points, spin-polarised): 25 s (6 steps) and 25 s (9 steps) on 16 vCPUs.", "r²SCAN single point, 11 runs: from 8 s (6 atoms, 432 k-points, spin-polarised, light settings) to 32 s (12 atoms, 216 k-points, spin-polarised, light settings) on 4 vCPUs (Intel Xeon), summing to 3.7 min.", "r²SCAN single point, 3 runs (12 atoms, spin-polarised): from 13 s (216 k-points, light settings) to 31 s (784 k-points) on 16 vCPUs, summing to 58 s.", "r²SCAN single point with band energies (6 atoms, 11×11×11 k-mesh, bands at 108 k-points, spin-polarised): 37 s on 4 vCPUs (Intel Xeon).", "Together these used 51 vCPU-minutes."]}}